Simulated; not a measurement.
{"formula": "ScRh3Si7", "space_group": "R-3c", "property": "vacancy", "of": {"defect": "Si vacancy", "charge": 0}, "method": {"name": "r²SCAN supercell, relaxed in a fixed cell", "program": "dft", "known_error": "In 25 pure metals the vacancy's energy was 0.3 eV from the measured one on average and up to 1.1 eV off; no alloy or metallic compound was checked, and of magnetic compounds only two oxides, whose O vacancies were 0.3 and 0.9 eV too high."}, "notes": ["An element's sites are numbered in the order in which the structure lists them."], "values": {"formation_energy_with_its_atom_put_in_its_element_eV": null, "element_as": null, "change_of_net_moment_muB": null}, "structure": {"cell": {"a": 7.528, "c": 19.627}, "sites": [["Sc", "6b", 0, 0, 0], ["Rh", "18e", 0.3227, 0, 0.25], ["Si", "6a", 0, 0, 0.25], ["Si", "36f", 0.0115, 0.2016, 0.1366]], "relaxed_in": "r²SCAN", "starting_structure": "a measured one from the Crystallography Open Database"}, "ground_state": {"method": "r²SCAN", "program": "dft", "energy_above_hull_meV_per_atom": 2, "magnetic_order": "none"}, "notes_on_the_results": {"notes": ["Its energy isn't settled. It seems to shift the Fermi level of so small a supercell, which can make its energy far too high. In a supercell of 88 atoms that repeats every 10.9 Å, the calculation gave 0.91 eV for the vacancy on Si2, against Si (space group Fd-3m). A lone vacancy's energy in this crystal may be very different, so nothing here counts as a value. A learned potential (PET-OMat) gave DFT its first guess."]}, "run_times": {"this_property": ["The learned potential PET-OMat, relaxations of a supercell with a vacancy (87 atoms, 2 defect positions): 35 s on 16 vCPUs (AMD EPYC).", "r²SCAN relaxation in a fixed cell, 4 runs (3×3×3 k-mesh): from 51 s to 5.0 min (both of those: 87 atoms, 5 steps) on 16 vCPUs (Intel Xeon), summing to 10 min.", "r²SCAN single point, 11 runs: from 11 s (22 atoms, 448 k-points) to 5.0 min (87 atoms, 112 k-points) on 16 vCPUs, summing to 30 min.", "r²SCAN single point (22 atoms, 108 k-points): 14 s on 4 vCPUs (Intel Xeon).", "Together these used 11 vCPU-hours.", "Its runs, timed or not, include those on the perfect crystal, but not any shared ones behind its element's energy."]}}